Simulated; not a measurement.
{"formula": "MgCd2ZnTe4", "space_group": "I-4", "property": "infrared spectrum", "method": {"name": "r²SCAN+rVV10, from the harmonic vibrations at Γ and the Born charges, with the response to a field in r²SCAN", "program": "dft", "known_error": "In our tests of r²SCAN on 200 measured infrared and Raman lines of 41 crystals, half of the frequencies were within 1.6% and nine in ten within 7%, soft ones worst, but no intensity was compared with a measurement."}, "notes": ["By symmetry, the optical modes are 3A, seen in Raman spectra alone; and 6B + 6E, seen in both Raman and infrared spectra.", "The lines are at their harmonic, transverse frequencies. Stability away from Γ wasn't calculated. Intensities are areas, averaged over directions and for a mole of the formula as it's written. A relative one has the largest as 100, and is null where symmetry forbids the line. Brackets give the direction of the field that is absorbed. Only the main shares of the kinetic energy are given. A line with no motion named may still stretch bonds.", "The values leave out spin–orbit coupling.", "The remaining notes are on the crystal's structure and ground state.", "The gap in r²SCAN+rVV10 is typically 20 to 30% too narrow, by our tests.", "With spin–orbit coupling a gap in r²SCAN+rVV10 is usually too narrow, so it needn't be nearer the real one than the gap without."], "values": {"infrared_active_lines": 12, "strongest_line_cm-1": 249, "its_intensity_km_per_mol": 372, "total_intensity_km_per_mol": 1281, "highest_polar_longitudinal_frequency_cm-1": 273, "lines": [{"frequency_cm-1": 40, "symmetry": "E (⊥ c)", "relative_intensity": 0, "raman_active": true, "kinetic_energy": "Cd 48%, Te 46%"}, {"frequency_cm-1": 51, "symmetry": "B (∥ c)", "relative_intensity": 0, "raman_active": true, "kinetic_energy": "Cd 43%, Te 37%, Zn 20%"}, {"frequency_cm-1": 57, "symmetry": "B (∥ c)", "relative_intensity": 1, "raman_active": true, "kinetic_energy": "Te 52%, Cd 38%"}, {"frequency_cm-1": 64, "symmetry": "E (⊥ c)", "relative_intensity": 1, "raman_active": true, "kinetic_energy": "Te 60%, Zn 17%, Cd 17%"}, {"frequency_cm-1": 121, "symmetry": "A", "relative_intensity": null, "raman_active": true, "kinetic_energy": "Te 100%"}, {"frequency_cm-1": 124, "symmetry": "A", "relative_intensity": null, "raman_active": true, "kinetic_energy": "Te 100%"}, {"frequency_cm-1": 134, "symmetry": "A", "relative_intensity": null, "raman_active": true, "kinetic_energy": "Te 100%"}, {"frequency_cm-1": 134, "symmetry": "E (⊥ c)", "relative_intensity": 39, "raman_active": true, "kinetic_energy": "Cd 65%, Te 28%"}, {"frequency_cm-1": 143, "symmetry": "B (∥ c)", "relative_intensity": 22, "raman_active": true, "kinetic_energy": "Te 49%, Cd 45%"}, {"frequency_cm-1": 147, "symmetry": "E (⊥ c)", "relative_intensity": 31, "raman_active": true, "kinetic_energy": "Te 56%, Cd 43%"}, {"frequency_cm-1": 150, "symmetry": "B (∥ c)", "relative_intensity": 19, "raman_active": true, "kinetic_energy": "Te 52%, Cd 46%"}, {"frequency_cm-1": 168, "symmetry": "E (⊥ c)", "relative_intensity": 57, "raman_active": true, "kinetic_energy": "Zn 62%, Te 37%", "motion": "stretches Zn–Te"}, {"frequency_cm-1": 175, "symmetry": "B (∥ c)", "relative_intensity": 25, "raman_active": true, "kinetic_energy": "Zn 63%, Te 37%", "motion": "stretches Zn–Te"}, {"frequency_cm-1": 249, "symmetry": "E (⊥ c)", "relative_intensity": 100, "raman_active": true, "kinetic_energy": "Mg 88%", "motion": "stretches Mg–Te"}, {"frequency_cm-1": 261, "symmetry": "B (∥ c)", "relative_intensity": 50, "raman_active": true, "kinetic_energy": "Mg 88%", "motion": "stretches Mg–Te"}]}, "structure": {"cell": {"a": 6.389, "c": 12.758}, "sites": [["Mg", "2a", 0, 0, 0], ["Cd", "2b", 0, 0, 0.5], ["Cd", "2c", 0, 0.5, 0.25], ["Zn", "2d", 0, 0.5, 0.75], ["Te", "8g", 0.2346, 0.2595, 0.871]], "relaxed_in": "r²SCAN+rVV10", "starting_structure": "a calculated one from the Open Quantum Materials Database"}, "ground_state": {"method": "r²SCAN+rVV10", "program": "dft", "energy_above_hull_meV_per_atom": 8, "magnetic_order": "none"}, "notes_on_the_results": {"notes": ["The Born charges, as means over directions and each element's atoms, are 1.91 for Mg, 2.17 for Cd, 2.07 for Zn and −2.08 for Te."]}, "run_times": {"this_property": ["r²SCAN+rVV10 finite-difference Γ-point phonons with their ground state (8 atoms, 75 k-points): 3.8 min on 16 vCPUs (AMD EPYC).", "r²SCAN DFPT permittivity and Born charges with their ground state, 2 runs (8 atoms): 2.2 min (75 k-points, 144-point k-mesh for the field's response in a reduced basis) and 11 min (245 k-points, 768-point k-mesh for the field's response in a reduced basis) on 16 vCPUs.", "Together these used 4.5 vCPU-hours."]}}